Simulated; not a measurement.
{"property": "how strain changes a hop's barrier", "host": "quartz-type GeO2", "formula": "GeO2", "defect": "an interstitial Cl", "symbol": "Cl_i", "method": "Plane-wave PAW DFT, in a supercell of 126 sites with one k-point away from Γ, Gaussian smearing of 0.01 eV and no symmetry, at 0 K and without vibrations, dispersion or spin–orbit coupling. The starts are the lowest form and the highest saddle of the lowest path for long-range travel that a search with elastic bands had found in r²SCAN, without strain and with an older build. r²SCAN relaxed the atoms to 0.005 eV/Å without strain, and to 0.01 at each strain of the series. The saddle, to twice those forces, came from a minimum-mode search that tested its curvature and order once but not its ends, and was mostly followed by relaxations across that mode and our own Newton steps along it. HSE06 and PBEsol each moved the atoms again, without strain. Each method has its own lattice and elastic constants, and its cutoff's middle is 570 eV in r²SCAN, 510 eV in HSE06 and 510 eV in PBEsol. Each relaxed cell was searched for lower electronic states. A strained one starts from the unstrained structure and magnetic order, so another form may come lower under strain. Dipoles come from the stress less the perfect supercell's, averaged over the defect's own symmetry. Charged formation energies have Kumagai and Oba's correction, with r²SCAN's static permittivity and its slope in the strain. Their dipoles take the band edge's own slope, in place of the program's estimated offset. A barrier is a plain difference of energies.", "known_error": "This kind missed its check against measurements. The main methods missed five measured migration volumes, all small, by 93% of their mean size on average. Only one was in a host with a gap, germanium, where r²SCAN has the right sign but over twice the size. No saddle's anisotropy was checked. A migration volume can depend on the supercell's size, mostly in oxides and Ge. In r²SCAN a larger supercell changed 13 of 77 migration volumes by over 10% and 0.5 Å³, with a median of 19% among those. Ten of them were among the 32 in oxides, and two among the five in Ge.", "definitions": "Strain and stress are positive in tension. The conventional cell's a lies along x and its b in the plane of x and y, and tensors are listed as xx, yy, zz, yz, xz and xy. The elastic dipole is minus the formation energy's slope in the strain, with the atoms' chemical potentials fixed. The relaxation volume is that energy's slope in the pressure, where 1 Å³ is 6.24 meV/GPa. It's the crystal's change of volume at a fixed number of sites. An atom's listed neighbours are only its nearest, and may leave out bonds that are over about a tenth longer. A charged defect's values depend on where its electrons go, and have the Fermi level tied to the valence band's top unless they name the conduction band. Where a strain splits either edge, dipoles and slopes take its mean. The barrier is the saddle's energy over the lowest form's, which needn't lie beside it, and leaves out the defect's formation. The migration dipole is the saddle's less the mean over the lowest form's orientations, and a positive migration volume means that pressure raises the barrier. Under biaxial strain the crystal is a film on the named plane with a free face, and under uniaxial stress a bar along the named direction with free sides, both by linear elasticity. Slopes are for the printed orientation under each equivalent plane or direction. The series takes at each sign the one that lowers the energy most, as if the defect could turn, and does so for the form and the saddle separately, so it gives the easiest copy of this hop, which needn't be enough for long-range travel. The barrier's slopes hold only while a strain splits the lowest form's orientations by less than kT.", "notes": ["This charge needn't be the stable one at a given Fermi level.", "Without strain, one such path runs only along one line, or any equivalent one, and the search found none as low that spreads further."], "host_crystal": {"space_group": "P3_121", "a_b_c_Å": {"r²SCAN": [4.987, 4.987, 5.675], "HSE06": [5.066, 5.066, 5.698], "PBEsol": [4.989, 4.989, 5.691]}, "volume_per_atom_Å3": {"r²SCAN": 13.58, "HSE06": 14.07, "PBEsol": 13.63}, "bulk_modulus_GPa": {"r²SCAN": 40, "HSE06": 37, "PBEsol": 36}, "elastic_constants_in_r²SCAN_GPa": {"C11": 62, "C12": 24, "C13": 25, "C33": 111, "C44": 34, "C66": 19}, "band_gap_eV": {"r²SCAN": 4.22, "HSE06": 5.51, "PBEsol": 3.38}, "gap_under_pressure_meV_per_GPa": {"r²SCAN": 41.7, "HSE06": 56.0, "PBEsol": 31.1}}, "lowest_form": {"charge": 1, "net_spin_μB": 0, "structure_in_r²SCAN": {"point_group_within_0.1_Å": "2", "in_words": "One Cl lies between the sites, with 2 O at 1.94 Å.", "nearest_atoms_Å": ["Cl 0.00 0.00 0.00", "O -1.61 -1.02 -0.36", "O 1.69 0.89 0.37"]}, "Bader_charges_and_volumes_in_r²SCAN": "Cl +0.20 e and 18.8 Å³; the perfect host's Ge +2.56 e and 7.6 Å³; the perfect host's O -1.28 e and 16.6 Å³", "elastic_dipole_eV": {"r²SCAN": [4.8, 4.2, 5.0, -0.8, -1.4, 0.5], "HSE06": [4.0, 3.5, 4.0, -0.7, -1.3, 0.4], "PBEsol": [4.2, 3.7, 4.6, -0.7, -1.2, 0.4]}, "relaxation_volume_Å3": {"r²SCAN": 18.3, "HSE06": 16.3, "PBEsol": 18.0}, "relaxation_volume_with_the_Fermi_level_at_the_conduction_band_Å3": {"r²SCAN": 25.0, "HSE06": 25.3, "PBEsol": 23.0}}, "saddle": {"charge": 1, "net_spin_μB": 0, "structure_in_r²SCAN": {"point_group_within_0.1_Å": "1", "in_words": "One Cl lies between the sites, with 1 O at 1.77 Å. The host's other largest moves are O by 0.45 Å, O by 0.44 Å, Ge by 0.43 Å and Ge by 0.39 Å.", "nearest_atoms_Å": ["Cl 0.00 0.00 0.00", "O 0.99 -1.22 -0.81", "O -2.48 0.89 0.03", "O 0.18 -1.92 1.96", "Ge 1.06 -2.54 0.61", "Ge -1.79 2.45 0.44"]}, "Bader_charges_and_volumes_in_r²SCAN": "Cl +0.21 e and 19.9 Å³", "elastic_dipole_eV": {"r²SCAN": [6.3, 8.2, 6.8, -1.8, -2.2, -2.8], "HSE06": [5.6, 7.4, 6.0, -1.3, -1.9, -2.5], "PBEsol": [5.5, 7.0, 6.1, -1.7, -1.9, -2.4]}, "relaxation_volume_Å3": {"r²SCAN": 28.8, "HSE06": 27.6, "PBEsol": 27.6}, "relaxation_volume_with_the_Fermi_level_at_the_conduction_band_Å3": {"r²SCAN": 35.5, "HSE06": 36.5, "PBEsol": 32.6}}, "hop": {"largest_moves_between_its_ends": "Cl by (0.8, 0.5, 1.9) Å", "barrier_eV": {"r²SCAN": 0.98, "HSE06": 0.81, "PBEsol": 0.97}, "migration_dipole_eV": {"r²SCAN": [1.9, 3.7, 1.8, -1.8, -2.2, -2.8], "HSE06": [1.9, 3.6, 2.0, -1.3, -1.9, -2.5], "PBEsol": [1.5, 3.1, 1.4, -1.7, -1.9, -2.4]}, "migration_volume_Å3": {"r²SCAN": 10.5, "HSE06": 11.3, "PBEsol": 9.6}, "slopes_of_the_barrier": {"meV_per_%_of_biaxial_strain": {"(0 0 1)": {"r²SCAN": -47, "HSE06": -46, "PBEsol": -40}}, "meV_per_%_of_strain_under_uniaxial_stress": {"[1 0 0]": {"r²SCAN": -4, "HSE06": -5, "PBEsol": -3}, "[1 1 0]": {"r²SCAN": 10, "HSE06": 5, "PBEsol": 9}, "[0 1 0]": {"r²SCAN": -54, "HSE06": -52, "PBEsol": -47}}}, "classical_rates_with_an_assumed_prefactor_of_1e13_per_s": {"at_400_°C": {"log10_of_hops_per_s": {"r²SCAN": 5.7, "HSE06": 6.9, "PBEsol": 5.7}, "factor_at_1_GPa_of_pressure": {"r²SCAN": 0.32, "HSE06": 0.3, "PBEsol": 0.35}, "range_of_the_methods_in_decades": 1.2}}}, "agreement_of_the_methods": "Each of the defect's volumes and slopes has 3 methods. Of the 8 that aren't close to zero, they agree on every sign, and their range is a median 12% of the largest size.", "series_in_r²SCAN": {"hydrostatic_pressure": {"volume_change_%": [-1.5, 0.0, 1.5], "pressure_GPa": [0.62, 0.0, -0.58], "lowest_form": {"mean_distance_from_Cl_to_its_2_nearest_O_Å": [1.941, 1.943, 1.945]}, "saddle": {"mean_distance_from_Cl_to_its_1_nearest_O_Å": [1.774, 1.772, 1.77]}, "barrier_eV": [1.016, 0.976, 0.937]}, "biaxial_strain_on_(0 0 1)": {"strain_%": [-2.0, -1.0, 0.0, 1.0, 2.0], "stress_GPa": [-1.6, -0.77, 0.0, 0.72, 1.4], "volume_change_per_unit_strain": 1.54, "lowest_form": {"mean_distance_from_Cl_to_its_2_nearest_O_Å": [1.938, 1.94, 1.943, 1.945, 1.947]}, "saddle": {"mean_distance_from_Cl_to_its_1_nearest_O_Å": [1.779, 1.776, 1.772, 1.768, 1.766]}, "barrier_eV": [1.072, 1.024, 0.976, 0.929, 0.884]}, "uniaxial_stress_along_[1 0 0]_unless_another_is_named": {"strain_%": [-1.0, 0.0, 1.0], "stress_GPa": [-0.51, 0.0, 0.51], "volume_change_per_unit_strain": 0.52, "lowest_form": {"direction": ["[0 1 0]", null, "[1 0 0]"], "mean_distance_from_Cl_to_its_2_nearest_O_Å": [1.944, 1.943, 1.945]}, "saddle": {"direction": ["[1 1 0]", null, "[0 1 0]"], "mean_distance_from_Cl_to_its_1_nearest_O_Å": [1.775, 1.772, 1.771]}, "barrier_eV": [0.973, 0.976, 0.927]}}, "run_times": ["r²SCAN relaxation and search for lower states of the perfect supercell, in the DFT code (126 atoms): 163 s on 8 vCPUs (AMD EPYC).", "r²SCAN relaxation and search for lower states, in the DFT code (127 atoms): 194 s on 8 vCPUs (Intel Xeon).", "r²SCAN relaxations and searches for lower states under strain of the perfect supercell, in the DFT code, 5 runs (126 atoms): 282 to 510 s each on 8 vCPUs (AMD EPYC).", "r²SCAN relaxations and searches for lower states under strain, in the DFT code (127 atoms): 2,685 s on 8 vCPUs (Intel Xeon).", "r²SCAN saddle search and search for lower states, in the DFT code (127 atoms): 690 s on 8 vCPUs (Intel Xeon).", "r²SCAN saddle searches and searches for lower states under strain, in the DFT code (127 atoms): 1,438 s on 8 vCPUs (Intel Xeon).", "HSE06 relaxation and search for lower states of the perfect supercell, in the DFT code (126 atoms): 28 s on one H200.", "HSE06 relaxation and search for lower states, in the DFT code (127 atoms): 26 s on one H100.", "HSE06 saddle search and search for lower states, in the DFT code (127 atoms): 34 s on one H100.", "PBEsol relaxation and search for lower states of the perfect supercell, in the DFT code (126 atoms): 83 s on 8 vCPUs (AMD EPYC).", "PBEsol relaxation and search for lower states, in the DFT code (127 atoms): 89 s on 8 vCPUs (Intel Xeon).", "PBEsol saddle search and search for lower states, in the DFT code (127 atoms): 152 s on 8 vCPUs (Intel Xeon)."]}